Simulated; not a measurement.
{"formula": "YHfTiIr2", "space_group": "I-4m2", "property": "Bader charges", "method": {"name": "r²SCAN, with Bader's analysis of the density", "program": "our DFT code", "known_error": "In our tests on over 100 crystals, our DFT code's and VASP's mean charges of an element differed by 0.01 e in the median, and by about 0.3 e at most, in perchlorates, where our DFT code's match a calculation with all the electrons."}, "notes": ["A Bader charge is not an oxidation state: in a salt it's usually smaller, and in an alloy it also counts how the atoms share the space.", "Our own script averages the atoms' charges, and gives any maximum of the density on a bond between two like atoms of a non-metal or metalloid to those atoms.", "Electrons between the atoms, as in an electride, count as an atom's unless the density has a maximum there.", "The values leave out spin–orbit coupling."], "structure": {"cell": {"a": 4.333, "c": 10.893}, "sites": [["Y", "2a", 0, 0, 0], ["Hf", "2c", 0, 0.5, 0.25], ["Ti", "2d", 0, 0.5, 0.75], ["Ir", "4e", 0, 0, 0.3833]], "relaxed_in": "r²SCAN", "starting_structure": "a calculated one from the Alexandria database"}, "values": {"mean_charges_e": {"Y": 1.77, "Hf": 1.44, "Ti": 1.35, "Ir": -2.28}, "mean_basin_volumes_Å3": {"Y": 16.5, "Hf": 14.7, "Ti": 11.0, "Ir": 30.0}}, "ground_state": {"method": "r²SCAN", "program": "our DFT code", "energy_above_hull_meV_per_atom": 45, "magnetic_order": "none"}, "run_times": {"this_property": ["Our DFT code, r²SCAN single point with Bader charges (5 atoms, 864 k-points): 48 s on 4 vCPUs (Intel Xeon)."]}}